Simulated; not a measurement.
{"formula": "Sr2Ag3GaGe4", "space_group": "P-4m2", "property": "relaxed structure and formation energy", "method": {"name": "r²SCAN", "program": "dft", "known_error": "On alloys and other crystals with few anions or none in our tests, it missed measured formation enthalpies by 0.05 eV per atom and volumes by 1.5% on average. Its competing phases and elements may have used any of our builds. Put on one zero, their energies agreed within 0.13 meV per atom in nine of ten, but about one magnetic run in fifty ended in another state."}, "notes": ["A learned potential took the relaxation's first steps, and DFT finished it. No distortion of lower symmetry was looked for, except any that an order of spins or orbitals brings, so the crystal may be unstable against one.", "The hull is built from a list of measured and predicted phases of these elements, in the same method. Most of those were relaxed by a learned potential and then loosely by DFT, which in a few left the potential's cell as it was.", "In our tests the cohesive energies of 22 transition metals missed by 0.4 eV per atom on average, and a compound carries its elements' errors in proportion.", "The states at the Fermi level are averaged over about 0.1 eV.", "A label such as Ag1 counts that element's sites, in the structure's order.", "The formation energy is relative to fcc Sr (ferromagnetic in r²SCAN, unlike the real metal; the moments lower that metal by about 8 meV per Sr atom), fcc Ag, α-Ga and diamond Ge.", "Our list of phases has no other structure of this formula, so none was compared."], "structure": {"cell": {"a": 4.344, "c": 11.415}, "sites": [["Sr", "2g", 0, 0.5, 0.2502], ["Ag", "1a", 0, 0, 0], ["Ag", "2g", 0, 0.5, 0.6383], ["Ga", "1b", 0.5, 0.5, 0], ["Ge", "1c", 0.5, 0.5, 0.5], ["Ge", "1d", 0, 0, 0.5], ["Ge", "2g", 0, 0.5, 0.8643]], "relaxed_in": "r²SCAN", "before_relaxation": {"source": "a calculated one from the Alexandria database", "space_group": "P-4m2", "cell": {"a": 4.412, "c": 11.394}, "sites": [["Sr", "2g", 0, 0.5, 0.2483], ["Ag", "1a", 0, 0, 0], ["Ag", "2g", 0, 0.5, 0.6372], ["Ga", "1b", 0.5, 0.5, 0], ["Ge", "1c", 0.5, 0.5, 0.5], ["Ge", "1d", 0, 0, 0.5], ["Ge", "2g", 0, 0.5, 0.8651]]}}, "values": {"formation_energy_eV_per_atom": -0.317, "energy_above_hull_meV_per_atom": 63, "cohesive_energy_eV_per_atom": 3.37, "band_gap_eV": 0.0, "states_at_fermi_level_per_eV_per_atom": 0.3, "unenhanced_sommerfeld_coefficient_mJ_per_K2_per_mol_of_atoms": 0.71, "density_g_per_cm3": 6.62, "volume_Å3_per_atom": 21.54, "magnetic_order": "none", "dimensions_of_bonding": 3, "is_polar": false, "nearest_neighbours_Å": {"Ag–Ge": 2.58, "Ga–Ge": 2.67, "Sr–Ag": 3.32}, "neighbours": {"Sr": "6 Ag (4 at 3.32 and 2 at 3.59 Å), 8 Ge (4 at 3.34 and 4 at 3.58 Å) and 2 Ga at 3.59 Å", "Ag1": "4 Ge at 2.67 Å, 4 Ga at 3.07 Å and 4 Sr at 3.59 Å", "Ag2": "5 Ge (1 at 2.58 and 4 at 2.68 Å) and 4 Sr at 3.32 Å", "Ga": "4 Ge at 2.67 Å, 4 Ag at 3.07 Å and 4 Sr at 3.59 Å", "Ge1 and Ge2": "4 Ag at 2.68 Å, 4 Ge at 3.07 Å and 4 Sr at 3.58 Å [distorted cuboctahedron]", "Ge3": "3 Ag (1 at 2.58 and 2 at 2.67 Å), 2 Ga at 2.67 Å and 4 Sr at 3.34 Å"}, "lowest_mixture_of_other_formulas": [{"formula": "Sr2AgGe3", "space_group": "Fmmm", "share_of_atoms": 0.3, "formation_energy_eV_per_atom": -0.6, "structure_is_from": "OQMD"}, {"formula": "SrGa2Ge3", "space_group": "Cmc2_1", "share_of_atoms": 0.3, "formation_energy_eV_per_atom": -0.362, "structure_is_by_analogy": true}, {"formula": "SrAg2Ge2", "space_group": "I4/mmm", "share_of_atoms": 0.25, "formation_energy_eV_per_atom": -0.362, "structure_is_from": "the Materials Project"}, {"formula": "Ag", "share_of_atoms": 0.15}], "energy_above_that_mixture_meV_per_atom": 63}, "notes_on_the_results": {"notes": ["No lower state came from starting with parallel spins."]}, "run_times": {"relaxation_and_ground_state": ["The learned potential PET-MAD, first guess at the structure, which DFT may not use (10 atoms): 16 s on 4 vCPUs (AMD EPYC).", "r²SCAN single point, 5 runs (10 atoms): from 11 s (50 k-points, spin-polarised) to 25 s (384 k-points) on 4 vCPUs (AMD EPYC), summing to 87 s.", "r²SCAN relaxation (10 atoms, 196 k-points, 6 steps): 12 s on 16 vCPUs (AMD EPYC).", "r²SCAN single point with band energies (10 atoms, 196 k-points, bands at 121 k-points): 17 s on 16 vCPUs (AMD EPYC).", "Together these used 15 vCPU-minutes."]}}